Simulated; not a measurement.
{"formula": "GdN", "space_group": "Fm-3m", "property": "magnetic ground state among collinear orders", "method": {"name": "r²SCAN", "program": "dft", "known_error": "On compounds whose moments are Gd's in our tests, it told rightly whether a magnet has a net moment or is an antiferromagnet in 74 of 88, and gave a net moment to 14 of the 68 antiferromagnets. Its competing phases and elements may have used one too. Put on one zero, their energies agreed within 0.13 meV per atom in nine of ten, but about one magnetic run in fifty ended in another state."}, "notes": ["The moments are spins alone, and a site's is that within a sphere whose radius is about 0.4 of its atom's shortest bond.", "The polarisation is averaged over about 0.1 eV.", "r²SCAN can choose the wrong magnetic order in a metal."], "caution": "Some of these results are doubtful; see the notes after them.", "structure": {"cell": {"a": 4.974}, "sites": [["Gd", "4a", 0, 0, 0], ["N", "4b", 0.5, 0.5, 0.5]], "relaxed_in": "r²SCAN", "starting_structure": "a measured one from the Crystallography Open Database"}, "values": {"magnetic_order": "ferromagnetic", "kind_of_order_is_decided_in_this_method": true, "net_moment_μB_per_formula_unit": 7.0, "magnetisation_T": 2.65, "site_moments_μB": {"Gd": 6.93, "N": -0.14}, "spin_polarisation_at_fermi_level_percent": 100, "whole_band_gap_of_the_insulating_spin_eV": 1.34, "list_of_orders": [{"order": "parallel spins", "energy_meV_per_magnetic_atom": 0}, {"order": "spins opposed in 1/3 of the Gd–Gd pairs at 3.52 Å and 1/3 at 4.97 Å", "energy_meV_per_magnetic_atom": 7.1}, {"order": "spins opposed in half of the Gd–Gd pairs at 3.52 Å and 2/3 at 4.97 Å", "energy_meV_per_magnetic_atom": 10.4}, {"order": "spins opposed in half of the Gd–Gd pairs at 3.52 Å and all at 4.97 Å", "energy_meV_per_magnetic_atom": 10.7}]}, "measured": ["The measured magnetic order is ferromagnetic, at 10 K, by SQUID magnetometry, on a film 14 nm thick (Natali et al., arXiv:1004.5428, 2010).", "The measured net moment is about 7 μB per formula unit, at a low temperature, by SQUID magnetometry, on an epitaxial film (Trewick et al., arXiv:2502.02005, 2025).", "A real order can be non-collinear, or repeat over a longer distance than any of the few arrangements that are calculated.", "A measured moment includes the orbital part, which a calculation without spin–orbit coupling leaves out.", "Measured on GdN (Fm-3m): ordered moment 7 μB (film, 79.4 nm, for Gd, SQUID saturation magnetisation).", "Measured: saturation moment per atom 3.3 μB (0 K).", "Measured: saturation moment per atom 3.5 μB."], "ground_state": {"method": "r²SCAN", "program": "dft", "energy_above_hull_meV_per_atom": 0}, "notes_on_the_results": {"notes": ["By their coarse meshes of k-points, the list's energies can be several meV off.", "The pairs that N bridges at over 140° are Gd–N–Gd at 4.97 Å (180°).", "This is the lowest state found from six collinear starts. The list's distances and energies, per Gd, are from rougher runs with fewer k-points, on the structure relaxed from parallel spins. With the two compared states relaxed and with the full k-points, the best other state of short period lies 10.4 meV per Gd higher. An order that turns over less often, as with two layers up and two down, lies closer to parallel spins, at +6.8 meV per Gd with the full k-points, but isn't counted as the best other state. The gap depends on the magnetic order: on the k-points of the final runs in r²SCAN, an order with opposed spins at +10.4 meV per Gd has a gap of about 0.4 eV, where the given order has none. The list leaves out further states, from +11.2 up.", "It is a half-metal, with its gap in the minority spin.", "The ground state's bands, in r²SCAN, touch or overlap only slightly, and that functional can close a real gap."]}}